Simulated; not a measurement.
{"formula": "Ba3SrSn2", "space_group": "Ibam", "property": "Seebeck coefficient against doping and temperature", "of": {"carriers": "electrons"}, "method": {"name": "Boltzmann equation at a constant relaxation time, on HSE06's bands with spin–orbit coupling, as our own script fitted them to its levels and r²SCAN's", "program": "The DFT code and BoltzTraP2 26.3.1", "known_error": "In our tests on five undoped semimetals at 300 K, it had the wrong sign in two, and missed the measured coefficients by 8 to 79 μV/K, while it gave another, Fe₂VAl, a false gap of about 1 eV. In later tests with the DFT code on ScAs and WSi₂, whose bands overlap by over 1 eV, it had the right signs, and missed their small coefficients by up to 7 μV/K. In our tests on 16 doped crystals with gaps under 1 eV in r²SCAN, it missed 66 measured coefficients by 20 μV/K in the median, and nine in ten by under 70."}, "notes": ["BoltzTraP2 interpolated the bands from 123 k-points that symmetry leaves distinct, and misses further points near the edges by about 4 meV.", "The undoped values hang on the gap, and the coefficient above all on the assumption that electrons and holes have the same relaxation time. At 300 K they hold only for a perfect crystal, since a real one's defects can outnumber so few carriers.", "Each mass is that of one parabolic band with as many electrons and the same conductivity or Seebeck coefficient. Those are of the electrons alone, and count the undoped crystal's own among them.", "The values without an axis are for grains of all orientations side by side.", "While one sign of carrier conducts, the coefficient depends on how the relaxation time changes with energy, and not on its length. The second set of values has scattering in proportion to the density of states, which in doped crystals missed measurements by more, nearly always falling short, and sometimes had the wrong sign.", "Doping only moves the Fermi level in the static crystal's bands, which is crude at 10²¹ per cm³. Phonon drag and polarons are left out, and whether the crystal can be so doped or so heated isn't calculated.", "The remaining notes are on the crystal's structure and ground state.", "The ground state's two gaps alone don't show whether spin–orbit coupling has inverted the bands."], "caution": "Some of these results are doubtful; see the notes after them.", "values": {"net_doping_per_cm3": [1e+18, 1e+19, 1e+20, 1e+21], "seebeck_coefficient_microvolt_per_K": {"300 K": [-316, -155, -124, -68], "600 K": [-148, -338, -221, -102], "900 K": [16, -107, -272, -130]}, "seebeck_coefficient_with_scattering_by_density_of_states_microvolt_per_K": {"300 K": [-243, -75, 63, -15], "600 K": [-123, -188, -34, 36], "900 K": [19, -43, -96, 22]}, "seebeck_coefficient_by_axis_microvolt_per_K": {"a": {"300 K": [-311, -141, -72, -54], "600 K": [-93, -286, -168, -96], "900 K": [93, -19, -231, -129]}, "b": {"300 K": [-404, -298, -251, -78], "600 K": [-408, -484, -308, -106], "900 K": [-266, -346, -325, -127]}, "c": {"300 K": [-309, -143, -83, -55], "600 K": [-78, -292, -179, -99], "900 K": [104, -10, -240, -136]}}, "conductivity_over_relaxation_time_1e18_per_ohm_m_s": {"300 K": [0.15, 1.3, 6.1, 30], "600 K": [0.19, 0.61, 4.4, 26], "900 K": [0.95, 0.96, 3.2, 22]}, "conductivity_over_relaxation_time_by_axis_1e18_per_ohm_m_s": {"a": {"300 K": [0.24, 2.1, 7.4, 19], "600 K": [0.25, 0.76, 4.6, 18], "900 K": [1.2, 1.1, 3.1, 17]}, "b": {"300 K": [0.031, 0.33, 4.9, 55], "600 K": [0.11, 0.46, 4.7, 43], "900 K": [0.64, 0.81, 4.0, 34]}, "c": {"300 K": [0.19, 1.6, 6.1, 18], "600 K": [0.21, 0.61, 3.8, 17], "900 K": [1.0, 0.97, 2.6, 15]}}, "undoped_seebeck_coefficient_microvolt_per_K": {"300 K": -141, "600 K": -19, "900 K": 30}, "undoped_seebeck_coefficient_with_scattering_by_density_of_states_microvolt_per_K": {"300 K": -238, "600 K": -43, "900 K": 26}, "undoped_seebeck_coefficient_by_axis_microvolt_per_K": {"a": {"300 K": -155, "600 K": 29, "900 K": 105}, "b": {"300 K": -83, "600 K": -290, "900 K": -254}, "c": {"300 K": -134, "600 K": 47, "900 K": 116}}, "undoped_conductivity_over_relaxation_time_1e18_per_ohm_m_s": {"300 K": 0.0042, "600 K": 0.18, "900 K": 0.95}, "undoped_conductivity_over_relaxation_time_by_axis_1e18_per_ohm_m_s": {"a": {"300 K": 0.0065, "600 K": 0.25, "900 K": 1.2}, "b": {"300 K": 0.00095, "600 K": 0.094, "900 K": 0.63}, "c": {"300 K": 0.0052, "600 K": 0.21, "900 K": 1.0}}, "undoped_carriers_of_each_sign_per_cm3": {"300 K": 1.6e+16, "600 K": 1.4e+18, "900 K": 1.1e+19}, "fermi_level_above_the_conduction_band_bottom_eV": {"300 K": [-0.02, 0.05, 0.15, 0.26], "600 K": [-0.13, -0.04, 0.08, 0.24], "900 K": [-0.17, -0.14, 0.0, 0.21]}, "conductivity_mass_in_electron_masses": {"300 K": [0.18, 0.21, 0.46, 0.92], "600 K": [0.46, 0.48, 0.65, 1.1], "900 K": [0.82, 0.82, 0.9, 1.3]}, "seebeck_mass_in_electron_masses": {"300 K": [0.25, 0.3, 1.0, 2.3], "600 K": [0.77, 0.82, 1.2, 1.8], "900 K": [1.3, 1.3, 1.4, 1.7]}, "highest_power_factor_over_relaxation_time_1e10_W_per_m_K2_s": {"300 K": 19, "600 K": 32, "900 K": 40}, "doping_at_that_power_factor_per_cm3": {"300 K": 5e+20, "600 K": 5e+20, "900 K": 6e+20}, "seebeck_coefficient_at_that_power_factor_microvolt_per_K": {"300 K": -98, "600 K": -145, "900 K": -167}, "with_a_coefficient_of_at_least_100_microvolt_per_K": {"highest_power_factor_over_relaxation_time_1e10_W_per_m_K2_s": {"300 K": 19}, "doping_at_that_power_factor_per_cm3": {"300 K": 5e+20}, "seebeck_coefficient_at_that_power_factor_microvolt_per_K": {"300 K": -101}}, "gap_of_these_bands_eV": 0.28}, "structure": {"cell": {"a": 7.853, "b": 17.577, "c": 7.721}, "sites": [["Ba", "4a", 0, 0, 0.25], ["Ba", "8j", 0.2313, 0.3152, 0], ["Sr", "4b", 0.5, 0, 0.25], ["Sn", "8j", 0.2376, 0.6201, 0]], "relaxed_in": "r²SCAN", "starting_structure": "a calculated one from the Alexandria database"}, "ground_state": {"method": "r²SCAN", "program": "dft", "energy_above_hull_meV_per_atom": 66, "magnetic_order": "none"}, "notes_on_the_results": {"notes": ["The bands are r²SCAN's, corrected by a fit to HSE06's own levels at 46 k-points. Near the edges the fit misses a point that is left out of it by about 17 meV, on average.", "The bands have a gap of 0.28 eV, against a gap of 0.14 eV in r²SCAN with spin–orbit coupling. HSE06 was made self-consistent on a thin k-mesh, which can widen a narrow gap by about 0.05 eV.", "Within 0.3 eV of their bottom, the conduction bands have minima at Γ (one valley), at a point near k = (0.37, 1, 0) (2 valleys, 0.14 eV higher), at a point near k = (0, 1, 0.37) (2 valleys, 0.17 eV higher), at Γ (one valley, 0.22 eV higher) and further off at other points. Here k is in the reciprocal axes of the conventional cell. Near the conduction band's bottom the fit misses one of HSE06's own levels by 32 meV, so a valley there may be only the fit's, and the electrons' masses and coefficients may be well off. Valleys with a barrier of under 15 meV between them count as one.", "The undoped crystal's own electrons and holes change the coefficient by 10 μV/K or more up to 10¹⁹ per cm³ at 600 K and up to 10²⁰ at 900 K, and the second set's often at heavier doping and lower temperature too. Those values, of which some even have their sign reversed, hang on the gap, and on giving electrons and holes the same relaxation time.", "The highest power factor is sought among the dopings of 10¹⁷ to 10²¹ per cm³ that give the coefficient the carriers' own sign, and leave the Fermi level within 0.5 eV of the gap. At 300 K its coefficient is under 100 μV/K in size, so the carriers' own conduction of heat would leave a poor thermoelectric.", "The remaining notes are on the crystal's structure and ground state.", "In r²SCAN, a gap as narrow as this crystal's is often half the real one, or less."]}, "run_times": {"this_property": ["r²SCAN+SOC single point with band energies, 6 runs (12 atoms, 32 k-points): from 21 s (bands at 18 k-points) to 2.5 min (bands at 81 k-points) on 16 vCPUs, summing to 5.3 min.", "Gaussian-process model of a hybrid's correction to the bands, 4 runs: 1 to 2 s each on 4 vCPUs (Intel Xeon), summing to 5 s.", "HSE06+SOC single point with band energies, 3 runs (12 atoms, 9 k-points, light settings): from 2.5 min to 6.0 min (both of those: bands at 12 k-points) on 32 vCPUs (Intel Xeon), summing to 13 min.", "BoltzTraP2, band interpolation and Boltzmann transport (12 atoms, 16 bands, 123 irreducible k-points): 5 s on 4 vCPUs (Intel Xeon).", "BoltzTraP2, band interpolation and search for valleys (12 atoms, 16 bands, 123 irreducible k-points): 3 s on 4 vCPUs (Intel Xeon).", "Together these used 8.3 vCPU-hours."]}}